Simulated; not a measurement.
{"formula": "Zr6CoAs2", "space_group": "P-62m", "property": "surface energy and work function", "of": {"face": "(0 0 0 1)", "terminations": ["Zr3Co, with Zr3As2 at 1.78 Å beneath it as cut", "Zr3As2, with Zr3Co at 1.78 Å beneath it as cut"]}, "method": {"name": "r²SCAN on a slab", "program": "dft", "known_error": "In our r²SCAN tests, work functions were 0.2 eV too low on average and up to 0.7 (37 faces of 16 crystals), and five elements' mean surface energies within 21% of measurement; compounds' are untested."}, "notes": ["The slab has no spin, so any moment that Co would take up at the face is left out.", "The surface stress is rough: in our test on one face of a metal, it went from 0.8 to 1.9 N/m with the mesh and the thickness.", "The cut breaks 30.7 Zr–Zr (3.12 to 3.57 Å), 12.3 Zr–As (2.88 Å) and 6.1 Zr–Co (2.57 Å) bonds per nm², for the two new faces together.", "The slab's two sides differ, so its energy and stress are their means, and any pair of numbers is in the order of the terminations.", "The slab is bare and stoichiometric. A learned potential (PET-OMat) chose its cut and starting positions, from which r²SCAN relaxed it, with its middle held. A reconstruction may have been missed, and no other thickness was tried.", "The remaining notes are on the crystal's structure and ground state.", "r²SCAN puts the magnetic metals Cr, Fe and Co too low in energy beside many of their compounds, so one that has been made can seem unstable, most of all where that element is among its competing phases."], "structure": {"cell": {"a": 7.508, "c": 3.568}, "sites": [["Zr", "3f", 0.4137, 0, 0], ["Zr", "3g", 0.7538, 0, 0.5], ["Co", "1a", 0, 0, 0], ["As", "2d", "1/3", "2/3", 0.5]], "relaxed_in": "r²SCAN", "starting_structure": "a calculated one from the Materials Project", "slab": {"atoms": 27, "thickness_A": 10.7, "surface_cell": {"a": 7.51, "b": 7.51, "gamma": 120.0}}}, "values": {"mean_surface_energy_J_per_m2": 1.89, "work_function_eV": [3.57, 3.49], "mean_tensile_surface_stress_averaged_over_directions_N_per_m": 2.3, "outer_atoms_move_out_from_slab_middle_A": [{"Zr": -0.17, "Co": -0.14}, {"Zr": -0.07, "As": 0.02}]}, "ground_state": {"method": "r²SCAN", "program": "dft", "energy_above_hull_meV_per_atom": 11, "magnetic_order": "none"}, "run_times": {"this_property": ["The learned potential PET-OMat, first guess at the structure, which DFT may not use (9 atoms): 14 s on 4 vCPUs (AMD EPYC).", "The learned potential PET-OMat, screening and relaxations of candidate slabs, 3 runs (at most 112 atoms): from 19 s (1 face) to 2.5 min (9 faces) on 16 vCPUs, summing to 3.5 min.", "r²SCAN relaxation in a fixed cell, 2 runs (cell with vacuum): 72 s (18 atoms, 55 k-points, 5 steps) and 2.1 min (27 atoms, 25 k-points, 7 steps) on 4 vCPUs.", "r²SCAN relaxation in a fixed cell (27 atoms, 33 k-points, cell with vacuum, 5 steps): 45 s on 16 vCPUs (AMD EPYC).", "r²SCAN single point, 5 runs: from 38 s (9 atoms, 1,216 k-points) to 4.9 min (9 atoms, 1,280 k-points) on 4 vCPUs, summing to 11 min.", "r²SCAN single point (27 atoms, 80 k-points, cell with vacuum): 4 s on one H100 GPU.", "Together these used 2.1 vCPU-hours and 4 s of an H100.", "These runs were for 3 cuts of its faces together."]}}